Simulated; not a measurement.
{"formula": "ScAg2", "space_group": "I4/mmm", "property": "relaxed structure and ground state", "method": {"name": "BEEF-vdW", "program": "VASP 6.6.1", "in_general": "The crystal is relaxed with density functional theory in VASP, a plane-wave PAW code, using BEEF-vdW, a nonlocal van der Waals functional that was trained on molecules, solids and surfaces, with spin. DFT starts from a learned potential's guess (PET-MAD or PET-OMat) where that lies near the starting structure, and from the starting structure too where the guess goes far. A few collinear magnetic orders are tried wherever a moment survives, and the relaxation keeps the starting symmetry unless such an order lowers it. All this is at 0 K, for perfectly ordered crystals, without zero-point energy, spin–orbit coupling or a Hubbard U. VASP gives the energies, forces and stresses, and our own optimiser moves the atoms and the cell, with the stress corrected for the finite cutoff."}, "values": {"volume_Å3_per_atom": 19.53, "density_g_per_cm3": 7.39, "formation_energy_eV_per_atom": -0.265, "band_gap_eV": 0.0, "magnetic_order": "none"}, "structure": {"cell": {"a": 3.594, "c": 9.074}, "sites": [["Sc", "2a", 0, 0, 0], ["Ag", "4e", 0, 0, 0.3343]], "relaxed_in": "BEEF-vdW", "starting_structure": "a calculated one from the Materials Project", "before_relaxation": {"space_group": "I4/mmm", "cell": {"a": 3.538, "c": 8.926}, "sites": [["Sc", "2a", 0, 0, 0], ["Ag", "4e", 0, 0, 0.3334]]}}, "notes_on_the_results": {"notes": ["Relaxed ScAg₂: space group I4/mmm, 3 atoms in the primitive cell, 19.53 Å³ per atom, 7.39 g/cm³", "Neighbours: Sc has 10 Ag (8 at 2.95 and 2 at 3.03 Å) and 4 Sc at 3.59 Å. Ag has 5 Sc (4 at 2.95 and 1 at 3.03 Å) and 5 Ag (4 at 2.97 and 1 at 3.01 Å).", "Formation energy: −0.265 eV per atom, from hcp Sc (space group P6_3/mmc, ferromagnetic in BEEF-vdW, unlike the real metal) and fcc Ag (space group Fm-3m).", "Magnetism: no moments. No lower state came from starting with parallel spins.", "Band gap (BEEF-vdW): none, so it is a metal. The density of states at the Fermi level, averaged over about 0.1 eV, is 0.44 per eV per atom."]}, "run_times": {"this_calculation": ["VASP, BEEF-vdW single point, 3 runs (3 atoms, light settings): from 22 s (400 k-points) to 37 s (400 k-points, spin-polarised) on 16 vCPUs, summing to 82 s.", "The learned potential PET-OMat, finite-difference Hessian to precondition DFT's relaxation, 2 runs (3 atoms): 9 to 11 s each on 4 vCPUs (Intel Xeon).", "VASP, BEEF-vdW relaxation, 2 runs (3 atoms): 2.5 min (400 k-points, 4 steps) and 2.8 min (1,944 k-points, 3 steps) on 16 vCPUs.", "VASP, BEEF-vdW single point with band energies (3 atoms, 864 k-points, bands at 184 k-points): 1.7 min on 16 vCPUs (AMD EPYC).", "Together these used 2.2 vCPU-hours."]}}